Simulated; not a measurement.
{"formula": "RbTaOBr4", "space_group": "C2", "property": "relaxed structure and formation energy", "method": {"name": "r²SCAN+rVV10", "program": "dft", "known_error": "On layered crystals in our tests, it missed measured formation enthalpies by 0.08 eV per atom and volumes by 1.9% on average. Its competing phases and elements may have used any of our builds. Put on one zero, their energies agreed within 0.13 meV per atom in nine of ten, but about one magnetic run in fifty ended in another state."}, "notes": ["DFT took every step of the relaxation. No distortion of lower symmetry was looked for, except any that an order of spins or orbitals brings, so the crystal may be unstable against one.", "The values with spin–orbit coupling rest on a further run, with no atom moved. All the others leave it out.", "The hull is built from a list of measured and predicted phases of these elements, in the same method. Most of those were relaxed by a learned potential and then loosely by DFT, which in a few left the potential's cell as it was.", "In our tests the cohesive energies of 22 transition metals missed by 0.4 eV per atom on average, and a compound carries its elements' errors in proportion.", "A label such as Br1 counts that element's sites, in the structure's order.", "The formation energy is relative to bcc Rb, bcc Ta, O₂ molecules and solid Br₂.", "Our list of phases has no other structure of this formula, so none was compared.", "The gap of a halide in r²SCAN+rVV10 is typically 25 to 35% too narrow, by our tests.", "With spin–orbit coupling a gap in r²SCAN+rVV10 is usually too narrow, so it needn't be nearer the real one than the gap without."], "structure": {"cell": {"a": 13.217, "b": 3.92, "c": 7.886, "beta": 108.11}, "sites": [["Rb", "2a", 0, 0, 0], ["Ta", "2b", 0, 0.4602, 0.5], ["O", "2b", 0, 0.9946, 0.5], ["Br", "4c", 0.1409, 0.5031, 0.3439], ["Br", "4c", 0.147, 0.5018, 0.8002]], "relaxed_in": "r²SCAN+rVV10", "before_relaxation": {"source": "a calculated one from the Alexandria database", "space_group": "C2", "cell": {"a": 14.978, "b": 3.983, "c": 8.108, "beta": 106.99}, "sites": [["Rb", "2a", 0, 0, 0], ["Ta", "2b", 0, 0.4564, 0.5], ["O", "2b", 0, 0.996, 0.5], ["Br", "4c", 0.1265, 0.5034, 0.3456], ["Br", "4c", 0.1284, 0.5027, 0.7901]]}}, "values": {"formation_energy_eV_per_atom": -1.767, "energy_above_hull_meV_per_atom": 2, "cohesive_energy_eV_per_atom": 4.33, "band_gap_eV": 2.54, "gap_is_direct": false, "least_direct_gap_eV": 2.59, "density_g_per_cm3": 5.15, "volume_Å3_per_atom": 27.74, "magnetic_order": "none", "formation_energy_with_spin_orbit_eV_per_atom": -1.763, "band_gap_with_spin_orbit_eV": 2.38, "least_direct_gap_with_spin_orbit_eV": 2.41, "dimensions_of_bonding": 2, "is_polar": true, "nearest_neighbours_Å": {"Ta–O": 1.83, "Ta–Br": 2.54, "Rb–Br": 3.39}, "neighbours": {"Rb": "8 Br at 3.39 to 3.47 Å [RbBr₈ cube]", "Ta": "2 O at 1.83 and 2.10 Å (180° apart) and 4 Br (2 at 2.54 and 2 at 2.56 Å) [TaO₂Br₄ octahedron, uneven bonds, angles 86 to 94°]", "O": "2 Ta at 1.83 and 2.10 Å (180° apart)", "Br1": "1 Ta at 2.54 Å and 2 Rb at 3.39 and 3.40 Å", "Br2": "1 Ta at 2.56 Å and 2 Rb at 3.46 and 3.47 Å"}, "shortest_distances_of_other_pairs_Å": {"Rb–Rb": 3.92, "Ta–Ta": 3.92}, "lowest_mixture_of_other_formulas": [{"formula": "RbTaBr6", "space_group": "C2/c", "share_of_atoms": 0.571, "formation_energy_eV_per_atom": -1.334, "structure_is_from": "OQMD"}, {"formula": "TaO2Br", "space_group": "Cmcm", "share_of_atoms": 0.286, "formation_energy_eV_per_atom": -2.529, "structure_is_from": "OQMD"}, {"formula": "RbBr", "space_group": "Pm-3m", "share_of_atoms": 0.143, "formation_energy_eV_per_atom": -1.985, "structure_is_from": "the Materials Project"}], "energy_above_that_mixture_meV_per_atom": 2}, "notes_on_the_results": {"notes": ["Through its 2 O and 4 Br, Ta shares corners with 2 Ta (Ta–O–Ta 180°). That count leaves out Rb.", "The strongest bonds, judged by their lengths, form layers, and the shortest contact between those is Br–Br at 3.71 Å.", "The RbBr in the mixture lies 3 meV per atom below its usual form, which is in space group Fm-3m (COD 9009737).", "No moments survive from a start with parallel spins.", "The band gap is indirect, from the zone-boundary point k = (1, 0, −0.5) to the zone-boundary point k = (1, 0, 0). The least direct gap lies at Γ. Here k is in the reciprocal axes of the conventional cell."]}, "run_times": {"relaxation_and_ground_state": ["The learned potential PET-MAD, first guess at the structure, which DFT may not use (7 atoms): 19 s on 4 vCPUs (AMD EPYC).", "r²SCAN+rVV10 single point, 3 runs (7 atoms): from 11 s (36 k-points) to 26 s (60 k-points, spin-polarised) on 4 vCPUs (Intel Xeon), summing to 60 s.", "r²SCAN+rVV10 relaxation, 4 runs (7 atoms): from 11 s (36 k-points, 2 steps) to 40 s (60 k-points, 8 steps) on 4 vCPUs, summing to 90 s.", "r²SCAN+rVV10 relaxation, 2 runs (7 atoms, 225 k-points): 6 s (2 steps) and 10 s (4 steps) on 16 vCPUs (AMD EPYC).", "r²SCAN+rVV10 single point with band energies, 2 runs (7 atoms, 60 k-points): 11 s (bands at 23 k-points) and 28 s (bands at 88 k-points) on 4 vCPUs (Intel Xeon).", "r²SCAN+rVV10+SOC single point with band energies, 2 runs (7 atoms, 36 k-points): 5 s (bands at 11 k-points) and 6 s (with a search for the band edges over many further k-points) on 16 vCPUs (AMD EPYC).", "Together these used 21 vCPU-minutes."]}}